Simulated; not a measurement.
{"formula": "Ba2CaP2", "space_group": "P2_1/c", "property": "electric field gradients and quadrupole couplings", "method": {"name": "r²SCAN+rVV10", "program": "dft", "known_error": "In our tests on 74 crystals, 83 quadrupole couplings of various elements lay typically 10% from the measured ones, and within 25% four times in five, though small ones can be far off."}, "notes": ["The gradients are for atoms at rest. Vzz is the tensor's principal value of largest size. A coupling is the size of eQVzz/h, for the isotope's tabulated quadrupole moment Q (Stone, IAEA, INDC(NDS)-0833, 2021). A site's number counts its element's sites in the structure's order.", "The remaining notes are on the crystal's structure and ground state.", "The gap in r²SCAN+rVV10 is typically 20 to 30% too narrow, by our tests."], "caution": "Some of these results are doubtful; see the notes after them.", "values": {"sites": {"Ba1": {"Vzz_1e21_V_per_m2": 8.37, "asymmetry": 0.14, "Vzz_axis": "towards a neighbouring P", "isotope": "137Ba", "quadrupole_coupling_size_MHz": 47.7, "highest_NQR_line_MHz": 24.0}, "Ba2": {"Vzz_1e21_V_per_m2": 8.65, "asymmetry": 0.72, "Vzz_axis": "at 60° to its shortest bond (to P)", "isotope": "137Ba", "quadrupole_coupling_size_MHz": 49.4, "highest_NQR_line_MHz": 26.8}, "Ca": {"Vzz_1e21_V_per_m2": 1.25, "asymmetry": 0.32, "isotope": "43Ca", "quadrupole_coupling_size_MHz": 1.23, "highest_NQR_line_MHz": 0.261}, "P1": {"Vzz_1e21_V_per_m2": -1.36, "asymmetry": 0.89}, "P2": {"Vzz_1e21_V_per_m2": -1.82, "asymmetry": 0.98}}}, "structure": {"cell": {"a": 9.844, "b": 8.286, "c": 8.182, "beta": 97.67}, "sites": [["Ba", "4e", 0.0726, 0.2264, 0.0342], ["Ba", "4e", 0.3221, 0.6577, 0.943], ["Ca", "4e", 0.3758, 0.0934, 0.8509], ["P", "4e", 0.127, 0.5631, 0.2392], ["P", "4e", 0.4063, 0.1124, 0.1996]], "relaxed_in": "r²SCAN+rVV10", "starting_structure": "a calculated one from the Alexandria database"}, "ground_state": {"method": "r²SCAN+rVV10", "program": "dft", "energy_above_hull_meV_per_atom": 0, "magnetic_order": "none"}, "notes_on_the_results": {"notes": ["Where the asymmetry is near 1, Vzz's sign and axis say little."]}, "run_times": {"this_property": ["r²SCAN+rVV10 single point with electric field gradients (20 atoms, 60 k-points): 15 s on 16 vCPUs (AMD EPYC)."]}}